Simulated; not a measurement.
{"formula": "Na3POS3", "space_group": "Cmc2_1", "property": "Seebeck coefficient against doping and temperature", "of": {"carriers": "holes"}, "method": {"name": "Boltzmann equation at a constant relaxation time, on HSE06's bands with spin–orbit coupling, as our own script fitted them to its levels and r²SCAN's", "program": "The DFT code and BoltzTraP2 26.3.1", "known_error": "In our only tests with gaps over 1 eV in r²SCAN, on three oxides and TiCoSb, whose gaps reach 2.2 eV, it fell short of all 14 measured coefficients, typically by a third."}, "notes": ["BoltzTraP2 interpolated the bands from 95 k-points that symmetry leaves distinct, and misses further points near the edges by about 1 meV.", "Each mass is that of one parabolic band with as many holes and the same conductivity or Seebeck coefficient.", "The values without an axis are for grains of all orientations side by side.", "While one sign of carrier conducts, the coefficient depends on how the relaxation time changes with energy, and not on its length. The second set of values has scattering in proportion to the density of states, which in doped crystals missed measurements by more, nearly always falling short, and sometimes had the wrong sign.", "Doping only moves the Fermi level in the static crystal's bands, which is crude at 10²¹ per cm³. Phonon drag and polarons are left out, and whether the crystal can be so doped or so heated isn't calculated.", "The remaining notes are on the crystal's structure and ground state.", "The gap in r²SCAN is typically 20 to 30% too narrow, by our tests."], "caution": "Some of these results are doubtful; see the notes after them.", "structure": {"cell": {"a": 9.51, "b": 11.568, "c": 5.89}, "sites": [["Na", "4a", 0, 0.1293, 0], ["Na", "8b", 0.202, 0.3825, 0.0459], ["P", "4a", 0, 0.2942, 0.4355], ["O", "4a", 0, 0.3033, 0.1765], ["S", "4a", 0, 0.1199, 0.5208], ["S", "8b", 0.1792, 0.3674, 0.5626]], "relaxed_in": "r²SCAN", "starting_structure": "a measured one from the Crystallography Open Database"}, "values": {"net_doping_per_cm3": [1e+18, 1e+19, 1e+20, 1e+21], "seebeck_coefficient_microvolt_per_K": {"300 K": [709, 511, 316, 138], "600 K": [786, 588, 390, 195], "900 K": [819, 620, 422, 224]}, "seebeck_coefficient_with_scattering_by_density_of_states_microvolt_per_K": {"300 K": [623, 426, 232, 75], "600 K": [745, 547, 350, 169], "900 K": [798, 600, 402, 211]}, "seebeck_coefficient_by_axis_microvolt_per_K": {"a": {"300 K": [714, 516, 319, 128], "600 K": [775, 577, 379, 181], "900 K": [812, 613, 415, 217]}, "b": {"300 K": [682, 484, 289, 110], "600 K": [764, 565, 367, 173], "900 K": [803, 605, 407, 210]}, "c": {"300 K": [800, 602, 405, 213], "600 K": [837, 639, 440, 238], "900 K": [845, 647, 448, 246]}}, "conductivity_over_relaxation_time_1e18_per_ohm_m_s": {"300 K": [0.0048, 0.048, 0.46, 3.5], "600 K": [0.0027, 0.027, 0.27, 2.4], "900 K": [0.0021, 0.021, 0.2, 1.9]}, "conductivity_over_relaxation_time_by_axis_1e18_per_ohm_m_s": {"a": {"300 K": [0.0043, 0.043, 0.42, 3.3], "600 K": [0.0024, 0.024, 0.23, 2.0], "900 K": [0.0017, 0.017, 0.17, 1.5]}, "b": {"300 K": [0.0079, 0.079, 0.75, 4.9], "600 K": [0.0037, 0.037, 0.36, 3.0], "900 K": [0.0025, 0.025, 0.25, 2.3]}, "c": {"300 K": [0.0021, 0.021, 0.21, 2.2], "600 K": [0.0021, 0.021, 0.21, 2.1], "900 K": [0.0019, 0.019, 0.19, 1.9]}}, "fermi_level_below_the_valence_band_top_eV": {"300 K": [-0.15, -0.09, -0.03, 0.04], "600 K": [-0.38, -0.26, -0.14, -0.01], "900 K": [-0.61, -0.43, -0.25, -0.06]}, "conductivity_mass_in_electron_masses": {"300 K": [5.9, 5.9, 6.1, 8.1], "600 K": [10, 10, 10, 12], "900 K": [14, 14, 14, 15]}, "seebeck_mass_in_electron_masses": {"300 K": [5.3, 5.3, 5.4, 5.4], "600 K": [4.8, 4.8, 4.8, 4.6], "900 K": [4.1, 4.1, 4.1, 3.9]}, "highest_power_factor_over_relaxation_time_1e10_W_per_m_K2_s": {"300 K": 7.1, "600 K": 9.1, "900 K": 9.5}, "doping_at_that_power_factor_per_cm3": {"300 K": 6e+20, "600 K": 1e+21, "900 K": 1e+21}, "seebeck_coefficient_at_that_power_factor_microvolt_per_K": {"300 K": 176, "600 K": 195, "900 K": 224}, "gap_of_these_bands_eV": 4.08}, "ground_state": {"method": "r²SCAN", "program": "dft", "energy_above_hull_meV_per_atom": 0, "magnetic_order": "none"}, "notes_on_the_results": {"notes": ["The holes are so heavy that they may hop rather than move in bands, which the calculation assumes.", "The bands are r²SCAN's, corrected by a fit to HSE06's own levels at 38 k-points. Near the edges the fit misses a point that is left out of it by about 2 meV, on average.", "The bands have a gap of 4.08 eV, against a gap of 3.42 eV in r²SCAN with spin–orbit coupling.", "Within 0.3 eV of their top, the valence bands have maxima at Γ (one valley), at a point near k = (0, 0.75, 0) (2 valleys, in one spin–orbit branch, 0.03 eV lower), at the zone-boundary point k = (0, 1, 0) (one valley, in one spin–orbit branch, 0.05 eV lower), at the zone-boundary point k = (0, 0, 0.5) (one valley, 0.05 eV lower) and further off at other points. Here k is in the reciprocal axes of the conventional cell. Valleys with a barrier of under 15 meV between them count as one. Where the coupling parts the spins, a valley that is named for a point may lie beside it.", "The highest power factor is sought among the dopings of 10¹⁷ to 10²¹ per cm³ that give the coefficient the carriers' own sign, and leave the Fermi level within 0.5 eV of the gap. At 600 and 900 K it is still rising at one of those limits."]}, "run_times": {"this_property": ["r²SCAN+SOC single point with band energies, 4 runs (16 atoms, 32 k-points): from 18 s (bands at 8 k-points) to 57 s (bands at 69 k-points) on 16 vCPUs (Intel Xeon), summing to 2.3 min.", "Gaussian-process model of a hybrid's correction to the bands, 3 runs: 1 to 2 s each on 4 vCPUs, summing to 5 s.", "HSE06+SOC single point with band energies, 3 runs (16 atoms, 3×3×3 k-mesh, light settings): from 2.2 min (bands at 9 k-points) to 2.8 min (bands at 12 k-points) on 32 vCPUs (Intel Xeon), summing to 7.7 min.", "BoltzTraP2, band interpolation and Boltzmann transport (16 atoms, 22 bands, 95 irreducible k-points): 6 s on 4 vCPUs (Intel Xeon).", "BoltzTraP2, band interpolation and search for valleys (16 atoms, 22 bands, 95 irreducible k-points): 2 s on 4 vCPUs (Intel Xeon).", "Together these used 4.7 vCPU-hours."]}}